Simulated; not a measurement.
{"formula": "CoAlAm3S7", "space_group": "P6_3", "property": "electric field gradients and quadrupole couplings", "method": {"name": "r²SCAN", "program": "dft", "known_error": "In our tests on 74 crystals, none a known magnet or with a U, 83 quadrupole couplings lay typically 10% from the measured ones, but small ones can be far off, and in four salts with nearly degenerate d orbitals Fe's Mössbauer splittings were mostly 1.6 to 3 times too large."}, "notes": ["The gradients are for atoms at rest. Vzz is the tensor's principal value of largest size. A coupling is the size of eQVzz/h, for the isotope's tabulated quadrupole moment Q (Stone, IAEA, INDC(NDS)-0833, 2021). A site's number counts its element's sites in the structure's order.", "Spin–orbit coupling is left out, which can move the gradients at and beside Am. In our tests it moved some heavy elements' by next to nothing, and Bi's in Bi₂Se₃ by over half.", "The gradients are those of the magnetic state, whose order, uneven filling of the orbitals or slight distortion can give a site a gradient or an asymmetry that the structure's symmetry forbids. Where it makes a site's atoms differ, the largest is given. An NQR line leaves out the hyperfine field of that order, which would split it.", "The remaining notes are on the crystal's structure and ground state.", "Nearly all the compounds of Am from which the hull is built are copies of like elements' compounds, so a missing competing phase is likelier than usual.", "A partly filled 5f shell has several states in r²SCAN, and a calculation can end in one that is up to 0.1 eV per atom above the lowest, with another gap and another ranking of the magnetic orders. In our tests against measurement, r²SCAN bound trivalent americium too weakly, by about 0.8 eV for each Am atom, and tetravalent by 0.4. So it can make americium divalent where it really isn't.", "The ground state's moments on americium are the spins alone, without the orbital moments that spin–orbit coupling brings. In trivalent americium, the usual kind, the orbital moment cancels the spin, so americium may really have no moment.", "r²SCAN puts the filled 5f levels of americium too high and the empty ones too low, which can close a gap, and then makes its magnetic order unreliable.", "Without a U, r²SCAN can turn an insulating sulfide or selenide with moments into a metal, as r²SCAN did GaV₄S₈ in our tests, though most such metals had no gap in HSE06 either.", "r²SCAN can give a metal moments that are too large, or that the real one lacks, and can choose the wrong order."], "caution": "Some of these results are doubtful; see the notes after them.", "structure": {"cell": {"a": 9.771, "c": 6.213}, "sites": [["Co", "2a", 0, 0, 0], ["Al", "2b", "1/3", "2/3", 0.0806], ["Am", "6c", 0.1498, 0.379, 0.6534], ["S", "2b", "1/3", "2/3", 0.4386], ["S", "6c", 0.0878, 0.2081, 0.2581], ["S", "6c", 0.0928, 0.5725, 0.9375]], "relaxed_in": "r²SCAN", "starting_structure": "a guess, made by putting other elements into another crystal's structure, with its cell estimated from like compounds, by learned potentials and a fit to DFT's volumes"}, "values": {"sites": {"Co": {"Vzz_1e21_V_per_m2": 0.75, "asymmetry": 0.0, "isotope": "59Co", "quadrupole_coupling_size_MHz": 7.64, "highest_NQR_line_MHz": 1.64}, "Al": {"Vzz_1e21_V_per_m2": 0.0}, "Am": {"Vzz_1e21_V_per_m2": null}, "S1": {"Vzz_1e21_V_per_m2": 4.28, "asymmetry": 0.0, "isotope": "33S", "quadrupole_coupling_size_MHz": 7.18, "highest_NQR_line_MHz": 3.59}, "S2": {"Vzz_1e21_V_per_m2": -7.48, "asymmetry": 0.3, "isotope": "33S", "quadrupole_coupling_size_MHz": 12.6, "highest_NQR_line_MHz": 6.37}, "S3": {"Vzz_1e21_V_per_m2": -2.32, "asymmetry": 0.9, "isotope": "33S", "quadrupole_coupling_size_MHz": 3.9, "highest_NQR_line_MHz": 2.2}}}, "ground_state": {"method": "r²SCAN", "program": "dft", "energy_above_hull_meV_per_atom": 28, "magnetic_order": "ferromagnetic"}, "notes_on_the_results": {"notes": ["In 10²¹ V/m², Vzz comes out as −18.7 (asymmetry 0.85) at Am. That isn't given as a value, since the f shell may be partly filled, and this calculation can't be relied on for which of its orbitals are filled.", "At Al, Vzz is under 0.005 in size, and is counted as zero.", "At Co, S1, S2 and S3, a coarser mesh of k-points may change the gradient by up to a quarter, or by 0.04 × 10²¹ V/m² where it is small.", "Where the asymmetry is near 1, Vzz's sign and axis say little.", "The remaining notes are on the crystal's structure and ground state.", "The Co ions lie on a symmetry axis and, by a rough count from the net moment, may have their d level partly filled, and no run started from a Jahn–Teller distortion that alternates from ion to ion. So r²SCAN could have missed a gap that needs such a distortion, or an order of the orbitals or charges.", "Spin–orbit coupling takes the ground state's density of states at the Fermi level from 0.62 to 0.87 per eV per atom. So large a change may come from a sharp peak, and is then unreliable."]}, "run_times": {"this_property": ["r²SCAN single point with electric field gradients, 2 runs (24 atoms, spin-polarised): 2.1 min (200 k-points) and 2.5 min (490 k-points) on 16 vCPUs."]}}